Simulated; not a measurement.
{"formula": "Ba4Ir2O9", "space_group": "P-3m1", "property": "shifts of the vibrations at Γ with pressure", "method": {"name": "harmonic modes at Γ, from force constants by displacements in r²SCAN, in cells with 2% less and more volume, with the shape and atoms relaxed, in the same magnetic order", "program": "The DFT code, with our own scripts for the modes and their slopes", "known_error": "In our only test on a metal, Sb, the slope was nearly twice the measured one, while in 14 insulators without moments, half of 62 measured slopes, all under 10 cm⁻¹ per GPa, were met within 0.4."}, "notes": ["A Grüneisen parameter is −d ln ν/d ln V, and a slope is that times the frequency over the bulk modulus, both at zero pressure and 0 K.", "In our tests, two codes' Grüneisen parameters differed by up to 0.15 for lines above 170 cm⁻¹, and mostly by up to 0.4 for those from 90 to 150, and none under 90 was compared. For a line near 90 cm⁻¹ that pressure softens fast, they were −5.9 and −4.4.", "In our tests on 20 non-magnetic metals in r²SCAN, 1.5 times the k-points along each axis changed the highest line's Grüneisen parameter by 3% or less in 18, and by 10 and 14% in the other two.", "The k-points can move a metal's low modes far: in our tests a denser mesh raised one by half in one metal, and made a large imaginary one real in another.", "The values leave out spin–orbit coupling.", "The remaining notes are on the crystal's structure and ground state.", "Without a U, r²SCAN can turn an insulating oxide or halide with moments into a metal.", "The magnetic orders were compared without spin–orbit coupling, which is strong on Ir, and can change which is lowest.", "r²SCAN can give a metal moments that are too large, or that the real one lacks, and can choose the wrong order."], "caution": "Some of these results are doubtful; see the notes after them.", "structure": {"cell": {"a": 5.855, "c": 8.039}, "sites": [["Ba", "1a", 0, 0, 0], ["Ba", "1b", 0, 0, 0.5], ["Ba", "2d", "1/3", "2/3", 0.2745], ["Ir", "2d", "1/3", "2/3", 0.8539], ["O", "3e", 0.5, 0, 0], ["O", "6i", 0.1791, 0.8209, 0.7198]], "relaxed_in": "r²SCAN", "starting_structure": "a calculated one, made by putting other elements into a structure from the Materials Project or the Crystallography Open Database and relaxing it with the learned potential PET-OMat"}, "values": {"highest_mode_slope_cm-1_per_GPa": 8.3, "highest_mode_gruneisen_parameter": 0.98, "least_gruneisen_parameter_of_modes_from_50_cm-1": -3.5, "modes": [{"frequency_cm-1": 66, "symmetry": "A1u", "allowed_in": "neither Raman nor infrared", "gruneisen_parameter": -3.5, "slope_cm-1_per_GPa": -2.6, "kinetic_energy_and_motion": "O 100%"}, {"frequency_cm-1": 79, "symmetry": "Eg", "allowed_in": "Raman", "gruneisen_parameter": 1.0, "slope_cm-1_per_GPa": 0.9, "kinetic_energy_and_motion": "Ba 84%"}, {"frequency_cm-1": 82, "symmetry": "Eu", "allowed_in": "infrared", "gruneisen_parameter": -2.5, "slope_cm-1_per_GPa": -2.3, "kinetic_energy_and_motion": "O 56%, Ba 37%"}, {"frequency_cm-1": 99, "symmetry": "A1g", "allowed_in": "Raman", "gruneisen_parameter": -1.4, "slope_cm-1_per_GPa": -1.6, "kinetic_energy_and_motion": "Ba 98%"}, {"frequency_cm-1": 99, "symmetry": "A2u", "allowed_in": "infrared", "gruneisen_parameter": 1.3, "slope_cm-1_per_GPa": 1.5, "kinetic_energy_and_motion": "Ba 94%"}, {"frequency_cm-1": 104, "symmetry": "Eu", "allowed_in": "infrared", "gruneisen_parameter": 1.6, "slope_cm-1_per_GPa": 1.9, "kinetic_energy_and_motion": "Ba 96%"}, {"frequency_cm-1": 107, "symmetry": "A2u", "allowed_in": "infrared", "gruneisen_parameter": -1.0, "slope_cm-1_per_GPa": -1.2, "kinetic_energy_and_motion": "Ba 73%, Ir 21%"}, {"frequency_cm-1": 111, "symmetry": "Eu", "allowed_in": "infrared", "gruneisen_parameter": -2.5, "slope_cm-1_per_GPa": -3.1, "kinetic_energy_and_motion": "O 46%, Ba 46%"}, {"frequency_cm-1": 126, "symmetry": "Eg", "allowed_in": "Raman", "gruneisen_parameter": 1.0, "slope_cm-1_per_GPa": 1.5, "kinetic_energy_and_motion": "O 45%, Ir 40%, Ba 15%"}, {"frequency_cm-1": 134, "symmetry": "Eu", "allowed_in": "infrared", "gruneisen_parameter": 2.7, "slope_cm-1_per_GPa": 4.0, "kinetic_energy_and_motion": "Ba 70%, Ir 19%"}, {"frequency_cm-1": 154, "symmetry": "A2u", "allowed_in": "infrared", "gruneisen_parameter": 3.3, "slope_cm-1_per_GPa": 5.7, "kinetic_energy_and_motion": "Ba 81%"}, {"frequency_cm-1": 173, "symmetry": "A2g", "allowed_in": "neither Raman nor infrared", "gruneisen_parameter": 0.09, "slope_cm-1_per_GPa": 0.2, "kinetic_energy_and_motion": "O 100%"}, {"frequency_cm-1": 180, "symmetry": "A1g", "allowed_in": "Raman", "gruneisen_parameter": 1.22, "slope_cm-1_per_GPa": 2.5, "kinetic_energy_and_motion": "Ir 86%"}, {"frequency_cm-1": 244, "symmetry": "Eg", "allowed_in": "Raman", "gruneisen_parameter": 0.36, "slope_cm-1_per_GPa": 1.0, "kinetic_energy_and_motion": "O 65%, Ir 35%"}, {"frequency_cm-1": 287, "symmetry": "Eu", "allowed_in": "infrared", "gruneisen_parameter": 0.2, "slope_cm-1_per_GPa": 0.7, "kinetic_energy_and_motion": "O 99%"}, {"frequency_cm-1": 289, "symmetry": "A1u", "allowed_in": "neither Raman nor infrared", "gruneisen_parameter": 0.74, "slope_cm-1_per_GPa": 2.4, "kinetic_energy_and_motion": "O 100%"}, {"frequency_cm-1": 317, "symmetry": "Eg", "allowed_in": "Raman", "gruneisen_parameter": 0.61, "slope_cm-1_per_GPa": 2.2, "kinetic_energy_and_motion": "O 90%"}, {"frequency_cm-1": 323, "symmetry": "Eu", "allowed_in": "infrared", "gruneisen_parameter": 0.45, "slope_cm-1_per_GPa": 1.6, "kinetic_energy_and_motion": "O 98%"}, {"frequency_cm-1": 338, "symmetry": "Eu", "allowed_in": "infrared", "gruneisen_parameter": 0.38, "slope_cm-1_per_GPa": 1.4, "kinetic_energy_and_motion": "O 82%, Ir 18%"}, {"frequency_cm-1": 338, "symmetry": "A2u", "allowed_in": "infrared", "gruneisen_parameter": 0.3, "slope_cm-1_per_GPa": 1.2, "kinetic_energy_and_motion": "O 93%"}, {"frequency_cm-1": 359, "symmetry": "A2u", "allowed_in": "infrared", "gruneisen_parameter": -0.46, "slope_cm-1_per_GPa": -1.9, "kinetic_energy_and_motion": "O 89%"}, {"frequency_cm-1": 380, "symmetry": "A1g", "allowed_in": "Raman", "gruneisen_parameter": 0.43, "slope_cm-1_per_GPa": 1.8, "kinetic_energy_and_motion": "O 90%"}, {"frequency_cm-1": 527, "symmetry": "Eu", "allowed_in": "infrared", "gruneisen_parameter": 2.68, "slope_cm-1_per_GPa": 15.9, "kinetic_energy_and_motion": "O 98%; stretches Ir–O"}, {"frequency_cm-1": 540, "symmetry": "A2u", "allowed_in": "infrared", "gruneisen_parameter": 2.33, "slope_cm-1_per_GPa": 14.1, "kinetic_energy_and_motion": "O 95%; stretches Ir–O"}, {"frequency_cm-1": 604, "symmetry": "Eu", "allowed_in": "infrared", "gruneisen_parameter": 1.47, "slope_cm-1_per_GPa": 10.0, "kinetic_energy_and_motion": "O 94%; stretches Ir–O"}, {"frequency_cm-1": 631, "symmetry": "Eg", "allowed_in": "Raman", "gruneisen_parameter": 1.25, "slope_cm-1_per_GPa": 8.9, "kinetic_energy_and_motion": "O 94%; stretches Ir–O"}, {"frequency_cm-1": 665, "symmetry": "A2u", "allowed_in": "infrared", "gruneisen_parameter": 1.0, "slope_cm-1_per_GPa": 7.5, "kinetic_energy_and_motion": "O 96%; stretches Ir–O"}, {"frequency_cm-1": 755, "symmetry": "A1g", "allowed_in": "Raman", "gruneisen_parameter": 0.98, "slope_cm-1_per_GPa": 8.3, "kinetic_energy_and_motion": "O 96%; stretches Ir–O"}], "bulk_modulus_GPa": 89, "percent_change_of_axes_for_1_percent_of_volume": {"a": 0.18, "c": 0.64}}, "ground_state": {"method": "r²SCAN", "program": "dft", "energy_above_hull_meV_per_atom": 24, "magnetic_order": "ferromagnetic", "kind_of_order_is_decided_in_this_method": false}, "notes_on_the_results": {"notes": ["If it's really a metal, free electrons largely hide the infrared lines.", "A separate calculation of its harmonic spectrum, by frozen waves, found no imaginary mode at its own wavevectors.", "The remaining notes are on the crystal's structure and ground state.", "The magnetic order is undecided, since the lowest states are too close to rank with confidence.", "The Ir ions lie on a symmetry axis and, by a rough count from the net moment, may have their d level partly filled, and no run started from a Jahn–Teller distortion that alternates from ion to ion. So r²SCAN could have missed a gap that needs such a distortion, or an order of the orbitals or charges.", "Spin–orbit coupling takes the ground state's density of states at the Fermi level from 0.17 to 0.21 per eV per atom.", "By the formula's charges, its Ir has four 5d electrons, and in an octahedron spin–orbit coupling usually leaves such an ion with no moment (J = 0). So the real crystal may well have no moments on Ir, and no order of them. In our tests K₂OsBr₆ and Ba₂YIrO₆ kept their moments even with the coupling, though both are really non-magnetic (Warzanowski et al., doi:10.1103/PhysRevB.108.125120, 2023; and Hammerath et al., arXiv:1707.06027, 2017)."]}, "run_times": {"this_property": ["r²SCAN relaxation in a fixed cell, 7 runs (15 atoms, 450 k-points, spin-polarised): from 18 s (4 steps) to 38 s (5 steps) on 16 vCPUs (AMD EPYC), summing to 3.3 min.", "r²SCAN finite-difference Γ-point phonons with their ground state, 3 runs (15 atoms, 450 k-points, spin-polarised): 16 to 19 min each on 16 vCPUs (AMD EPYC), summing to 52 min.", "Together these used 15 vCPU-hours."]}}